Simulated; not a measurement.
{"formula": "Mo2Rh5Pt", "space_group": "Amm2", "property": "Bader charges", "method": {"name": "r²SCAN, with Bader's analysis of the density", "program": "our DFT code", "known_error": "In our tests on over 100 crystals, our DFT code's and VASP's mean charges of an element differed by 0.01 e in the median, and by about 0.3 e at most, in perchlorates, where our DFT code's match a calculation with all the electrons."}, "notes": ["Sites are numbered by element in the order of the structure's list, and are given only where an element's atoms differ by 0.05 e or more.", "A Bader charge is not an oxidation state: in a salt it's usually smaller, and in an alloy it also counts how the atoms share the space.", "Our own script averages the atoms' charges, and gives any maximum of the density on a bond between two like atoms of a non-metal or metalloid to those atoms.", "Electrons between the atoms, as in an electride, count as an atom's unless the density has a maximum there.", "The values leave out spin–orbit coupling."], "values": {"mean_charges_e": {"Mo": 1.07, "Rh": -0.29, "Pt": -0.68}, "charges_of_unlike_sites_e": {"Rh1": -0.34, "Rh2": -0.29, "Rh3": -0.28}, "mean_basin_volumes_Å3": {"Mo": 12.5, "Rh": 14.4, "Pt": 16.5}}, "structure": {"cell": {"a": 4.359, "b": 5.501, "c": 9.474}, "sites": [["Mo", "2a", 0, 0, 0], ["Mo", "2b", 0.5, 0, 0.3279], ["Rh", "2a", 0, 0, 0.4961], ["Rh", "4d", 0, 0.2463, 0.2455], ["Rh", "4e", 0.5, 0.249, 0.5783], ["Pt", "2b", 0.5, 0, 0.8301]], "relaxed_in": "r²SCAN", "starting_structure": "a calculated one from the Open Quantum Materials Database"}, "ground_state": {"method": "r²SCAN", "program": "our DFT code", "energy_above_hull_meV_per_atom": 8, "magnetic_order": "none"}, "run_times": {"this_property": ["Our DFT code, r²SCAN single point with Bader charges (8 atoms, 768 k-points): 59 s on 4 vCPUs (AMD EPYC)."]}}